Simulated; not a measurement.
{"formula": "DyCo12B6", "space_group": "R-3m", "property": "magnetic moments under pressure", "method": {"name": "r²SCAN, from cells of slightly less and more volume with the shape and atoms relaxed, at 0 K", "program": "our DFT code", "known_error": "In our tests of r²SCAN on three strongly magnetic metals, the net moment's fall with pressure was within 12% of the measured one in two of them, but three times too small in YFe₂, and in 29 crystals whose d ln m/d ln V was 1 or more, another meta-GGA found no magnetic order in half, and typically differed by a factor of two in the rest; none of those tests used our PAW files with 4f in the core."}, "notes": ["The remaining notes are on the crystal's structure and ground state.", "Dy is calculated as trivalent, with its 4f electrons held in the core, so their moment and levels are left out. Its PAW file is pslibrary's, regenerated with an added f projector that was set by agreement with VASP.", "r²SCAN puts the magnetic metals Cr, Fe and Co too low in energy beside many of their compounds, so one that has been made can seem unstable, most of all where that element is among its competing phases.", "r²SCAN can give a metal moments that are too large, or that the real one lacks, and can choose the wrong order."], "values": {"log_moment_slope_with_log_volume": 1.69, "hydrostatic_bulk_modulus_GPa": 221}, "structure": {"cell": {"a": 9.337, "c": 7.352}, "sites": [["Dy", "3a", 0, 0, 0], ["Co", "18g", 0.3675, 0, 0.5], ["Co", "18h", 0.0906, 0.9094, 0.3668], ["B", "18h", 0.1494, 0.8506, 0.6197]], "relaxed_in": "r²SCAN", "starting_structure": "a calculated one from the Materials Project"}, "ground_state": {"method": "r²SCAN", "program": "our DFT code", "energy_above_hull_meV_per_atom": 23, "magnetic_order_without_4f_moments": "ferromagnetic"}, "notes_on_the_results": {"notes": ["With 2% less and more volume (steps of 0.02 in ln V), and the shape and atoms relaxed, in the same magnetic order, the pressure changes by +4.63 and −4.21 GPa, which is a bulk modulus of 221 GPa. Each 1% of volume changes a by 0.33% and c by 0.33%.", "The integral of the spin density's size, which is 0.66 μB per atom, changes by −3.33% when squeezed and by +3.44% when stretched, so d ln m/d ln V is 1.69. The net moment changes by −0.318 and +0.337 μB per formula unit."]}, "run_times": {"this_property": ["Our DFT code, r²SCAN relaxation in a fixed cell, 5 runs (19 atoms, 540 k-points, spin-polarised): from 61 s (2 steps) to 1.9 min (4 steps) on 16 vCPUs (Intel Xeon), summing to 7.5 min."]}}